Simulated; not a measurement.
{"series": "Loss of X from Al(OEt)X2 as a radical, in the gas", "what_changes": "the ligand X", "about": "These values are gathered from the members' own records, and the series may have further members that aren't given here. A pair of members is compared in the methods that have both. The methods disagree on it if two put it in opposite orders, each by more than any stated margin, and it's otherwise too close to tell if one is within that margin. Signs are counted likewise. A percentage is null where the mean size is within the margin. Agreement between methods doesn't show that they're right.", "quantities": [{"quantity": "the reaction's enthalpy at 298 K, in kJ/mol", "methods_and_checks": ["Single points, in Gaussian bases, on PBE0-D3(BJ) structures, with shared vibrational and spin–orbit terms. CCSD(T) is in a triple-zeta basis, with MP2's correction to quadruple zeta. A member may never have been made. The check that follows covers only the members that are marked as within it. On 36 measured main-group bond enthalpies (nearly all to H, halogens or alkyls, and none of them to Ga or In), ωB97M-V is off by a mean of 10 kJ/mol (3.1%), and passes the marks that were set beforehand."], "members": [{"member": "AlH2(OEt) (X = H)", "ωB97M-V": 360.1, "PBE0-D3(BJ)": 332.6, "r²SCAN-D4": 335.9, "ωB97M(2)": 355.6, "CCSD(T)": 355.6}, {"member": "AlMe2(OEt) (X = Me)", "ωB97M-V": 356.2, "PBE0-D3(BJ)": 331.6, "r²SCAN-D4": 318.6, "ωB97M(2)": 350.3, "CCSD(T)": 344.3}, {"member": "AlCl2(OEt) (X = Cl)", "ωB97M-V": 497.9, "PBE0-D3(BJ)": 476.0, "r²SCAN-D4": 480.9, "ωB97M(2)": 485.6, "CCSD(T)": 486.3}], "agreement": {"margin": 4.0, "all methods": {"on_each_member's_sign": {"agree": 3, "disagree": 0}, "on_each_pair's_order": {"agree": 2, "disagree": 0, "too_close_to_tell": 1}}, "PBE0-D3(BJ) against ωB97M-V": {"on_each_member's_sign": {"agree": 3, "disagree": 0}, "on_each_pair's_order": {"agree": 2, "disagree": 0, "too_close_to_tell": 1}, "mean_difference": -24.7, "mean_absolute_difference_as_percent_of_the_mean_size": 6.1, "mean_absolute_difference_in_changes_between_members_as_percent_of_their_mean_size": 4.0}, "r²SCAN-D4 against ωB97M-V": {"on_each_member's_sign": {"agree": 3, "disagree": 0}, "on_each_pair's_order": {"agree": 2, "disagree": 0, "too_close_to_tell": 1}, "mean_difference": -26.3, "mean_absolute_difference_as_percent_of_the_mean_size": 6.5, "mean_absolute_difference_in_changes_between_members_as_percent_of_their_mean_size": 14.5}, "ωB97M(2) against ωB97M-V": {"on_each_member's_sign": {"agree": 3, "disagree": 0}, "on_each_pair's_order": {"agree": 2, "disagree": 0, "too_close_to_tell": 1}, "mean_difference": -7.57, "mean_absolute_difference_as_percent_of_the_mean_size": 1.9, "mean_absolute_difference_in_changes_between_members_as_percent_of_their_mean_size": 5.5}, "CCSD(T) against ωB97M-V": {"on_each_member's_sign": {"agree": 3, "disagree": 0}, "on_each_pair's_order": {"agree": 2, "disagree": 0, "too_close_to_tell": 1}, "mean_difference": -9.33, "mean_absolute_difference_as_percent_of_the_mean_size": 2.3, "mean_absolute_difference_in_changes_between_members_as_percent_of_their_mean_size": 5.2}}}, {"quantity": "the length of the bond that breaks, in Å", "methods_and_checks": ["Relaxed in PBE0-D3(BJ), in the DFT code. On 33 measured gas-phase bond lengths, PBE0-D3(BJ) is off by a mean of 0.009 Å (0.5%), and passes the marks that were set beforehand."], "members": [{"member": "AlH2(OEt) (X = H)", "PBE0-D3(BJ)": 1.584}, {"member": "AlMe2(OEt) (X = Me)", "PBE0-D3(BJ)": 1.952}, {"member": "AlCl2(OEt) (X = Cl)", "PBE0-D3(BJ)": 2.08}]}]}